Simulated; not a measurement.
{"formula": "Fr(NH3)2NH2", "space_group": "C222_1", "property": "electric field gradients and quadrupole couplings", "method": {"name": "r²SCAN+rVV10", "program": "dft", "known_error": "In our tests on 74 crystals, 83 quadrupole couplings of various elements lay typically 10% from the measured ones, and within 25% four times in five, though small ones can be far off."}, "notes": ["The gradients are for atoms at rest. Vzz is the tensor's principal value of largest size. A coupling is the size of eQVzz/h, for the isotope's tabulated quadrupole moment Q (Stone, IAEA, INDC(NDS)-0833, 2021). A site's number counts its element's sites in the structure's order.", "We haven't compared a gradient at Fr with measurement, so the known error doesn't cover it.", "Our tests had no ²H, and no ¹⁴N in a molecule. Where water or a CH₃, NH₃ or NH₄ group turns, a measured coupling is an average, and can be far smaller.", "The values leave out spin–orbit coupling.", "The remaining notes are on the crystal's structure and ground state.", "Nearly all the compounds of Fr from which the hull is built are copies of like elements' compounds, so a missing competing phase is likelier than usual.", "The gap in r²SCAN+rVV10 is typically 20 to 30% too narrow, by our tests."], "caution": "Some of these results are doubtful; see the notes after them.", "values": {"sites": {"Fr": {"Vzz_1e21_V_per_m2": -21.8, "asymmetry": 0.98}, "N1": {"Vzz_1e21_V_per_m2": -6.88, "asymmetry": 0.86, "Vzz_axis": "along b", "isotope": "14N", "quadrupole_coupling_size_MHz": 3.4, "highest_NQR_line_MHz": 3.28}, "N2": {"Vzz_1e21_V_per_m2": -7.54, "asymmetry": 0.23, "Vzz_axis": "at 69° to the line to its nearest atom, an H", "isotope": "14N", "quadrupole_coupling_size_MHz": 3.73, "highest_NQR_line_MHz": 3.01}, "H1": {"Vzz_1e21_V_per_m2": 3.81, "asymmetry": 0.12, "isotope": "2H", "quadrupole_coupling_size_MHz": 0.264, "highest_NQR_line_MHz": 0.206}, "H2": {"Vzz_1e21_V_per_m2": 3.53, "asymmetry": 0.11, "isotope": "2H", "quadrupole_coupling_size_MHz": 0.244, "highest_NQR_line_MHz": 0.19}, "H3": {"Vzz_1e21_V_per_m2": 3.68, "asymmetry": 0.1, "isotope": "2H", "quadrupole_coupling_size_MHz": 0.254, "highest_NQR_line_MHz": 0.197}, "H4": {"Vzz_1e21_V_per_m2": 2.64, "asymmetry": 0.12, "isotope": "2H", "quadrupole_coupling_size_MHz": 0.182, "highest_NQR_line_MHz": 0.142}}}, "structure": {"cell": {"a": 6.331, "b": 10.893, "c": 7.568}, "sites": [["Fr", "4b", 0, 0.0437, 0.25], ["N", "4a", 0.6035, 0, 0], ["N", "8c", 0.3175, 0.2779, 0.411], ["H", "8c", 0.0017, 0.5029, 0.8947], ["H", "8c", 0.1679, 0.3042, 0.4437], ["H", "8c", 0.322, 0.2772, 0.2766], ["H", "8c", 0.163, 0.3126, 0.9511]], "relaxed_in": "r²SCAN+rVV10", "starting_structure": "a guess, made by putting other elements into another crystal's structure, with its cell estimated from like compounds, by learned potentials and a fit to DFT's volumes"}, "ground_state": {"method": "r²SCAN+rVV10", "program": "dft", "energy_above_hull_meV_per_atom": 19, "magnetic_order": "none"}, "notes_on_the_results": {"notes": ["By Löwdin's projections, N1's p orbital along the axis of Vzz holds 1.76 electrons, and the two across it 1.38 each on average; N2's p orbital along the axis of Vzz holds 1.79 electrons, and the two across it 1.32 each on average. These counts move charge from anions to cations, so they compare only between sites with like neighbours, and to about 0.03 electron. In our tests such counts followed large changes of a gradient, but not always those of about 10%.", "Where the asymmetry is near 1, Vzz's sign and axis say little.", "The remaining notes are on the crystal's structure and ground state.", "The crystal's relaxation moved far from the starting structure."]}, "run_times": {"this_property": ["r²SCAN+rVV10 single point with electric field gradients (24 atoms, 144 k-points): 10 s on 16 vCPUs (Intel Xeon).", "r²SCAN+rVV10 single point (24 atoms, 144 k-points): 16 s on 16 vCPUs (Intel Xeon).", "Together these used 6.9 vCPU-minutes."]}}